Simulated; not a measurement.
{"formula": "LiTaF6", "space_group": "R-3", "property": "point defect", "of": {"defect": "interstitial Ta"}, "method": {"name": "r²SCAN supercell at one k-point, searched from several starting structures in PBEsol, corrected for its size, and set against HSE06's band edges", "program": "VASP 6.6.1, with our DFT code for the band edges and the permittivity, and pydefect 0.10.1 for the correction"}, "notes": ["Charges from +5 to −1 were calculated, in a supercell of 64 atoms whose images lie 10.4 Å apart. There, at one mean-value k-point, away from Γ, VASP relaxed 21 defect structures with PBEsol, and then, with r²SCAN, the best at each charge that the defect held. A relaxation stops, often at its first step in the second functional, once it is predicted to gain under 4 meV more in the first or 8 meV in the second, and that gain is counted. One that runs out of steps may have up to 50 meV left. The size correction (after Kumagai and Oba) uses a static permittivity of 6.0 to 6.3 by axis.", "The band edges are HSE06's, by our DFT code, 8.6 eV apart. Aligned by the mean electrostatic potential, HSE06's valence-band top lies 1.07 eV below r²SCAN's, and its conduction-band bottom 0.47 eV above r²SCAN's, whose gap is 7.08 eV with the supercell's settings. These values leave out spin–orbit coupling, which narrows the ground state's gap by 0.15 eV. Unless it is said below, a deep level stays put while those edges move, so its depth changes by that edge's shift.", "Each charge's spin was chosen at a k-point that splits degenerate levels, and in PBEsol unless another came close there, so a higher one may be the true one. Only its likeliest places were calculated, so a lower one may have been missed. Only the nearest neighbours are listed, so longer bonds may be left out.", "The remaining notes are on the crystal's structure and ground state.", "The gap of a halide in r²SCAN is typically 25 to 35% too narrow, by our tests.", "With spin–orbit coupling a gap in r²SCAN is usually too narrow, so it needn't be nearer the real one than the gap without."], "caution": "Some of these results are doubtful; see the notes after them.", "values": {"stable_charges": null, "transition_levels": null, "formation_energy_with_fermi_level_at_valence_band_top_eV": null, "formation_energy_with_fermi_level_in_mid_gap_eV": null}, "structure": {"cell": {"a": 5.205, "c": 13.618}, "sites": [["Li", "3a", 0, 0, 0], ["Ta", "3b", 0, 0, 0.5], ["F", "18f", 0.0088, 0.4023, 0.2475]], "relaxed_in": "r²SCAN", "starting_structure": "a calculated one from the Materials Project"}, "ground_state": {"method": "r²SCAN", "program": "our DFT code", "energy_above_hull_meV_per_atom": 0, "magnetic_order": "none"}, "notes_on_the_results": {"notes": ["The defect's levels aren't settled, since at a charge of +5 and +4 the whole cell rearranged. Started from the same rearrangement, the perfect supercell gains nothing that matters in PBEsol, so the rearrangement is the defect's own, and reaches too far for this cell.", "The study goes on without counting those runs of the defect, so none of the numbers below is settled. As the Fermi level rises through the gap, the defect's charge goes from +5 to +4, then +3, then +2, then +1, then 0, then −1. (+5/+4) lies 2.36 eV above the valence-band top and 6.25 eV below the conduction-band bottom. (+4/+3) lies 3.08 eV above the valence-band top and 5.53 eV below the conduction-band bottom. (+3/+2) lies 5.28 eV above the valence-band top and 3.34 eV below the conduction-band bottom. (+2/+1) lies 6.67 eV above the valence-band top and 1.95 eV below the conduction-band bottom. (+1/0) lies 6.78 eV above the valence-band top and 1.83 eV below the conduction-band bottom. (0/−1) lies 7.09 eV above the valence-band top and 1.52 eV below the conduction-band bottom.", "At a charge of +3, it has 6 F at 1.88 to 2.09 Å, and one Ta atom has moved 1.1 Å away from it. At a charge of +2, with one unpaired electron and 82% of the atoms' spin on two Ta, it has 6 F at 1.90 to 2.31 Å, and one Ta atom has moved 1.2 Å away from it. At a charge of +4, with one unpaired electron and 60% of the atoms' spin on one Ta, it has 6 F at 1.93 to 2.05 Å. At a charge of +1, it has 6 F at 2.02 to 2.19 Å. At a charge of +5, it has 9 F at 2.02 to 2.16 Å, and 3 F atoms have moved 0.9 to 1.0 Å towards it.", "Formation energy, not settled: −1.21 eV with the Fermi level in mid-gap (−19.58 eV at the valence-band top and 3.07 eV at the conduction-band bottom), under the conditions of growth that favour the defect most, with a chemical potential, counted from the element at 0 K, of 0.00 eV for Ta, in equilibrium with elemental Ta. Under the conditions that favour it least, it costs 16.14 eV more. Where the energy is below zero, the defect would form until it had moved the Fermi level.", "At a charge of +2 the defect can capture a hole from the valence-band top, which frees 5.28 eV. Its luminescence isn't settled, since its levels aren't, so these numbers are only for information. The atoms then move, by 4.4 amu^½ Å in mass-weighted distance, and give 1.52 eV to phonons, so the emission peaks at 3.76 eV. Of that relaxation, 0.72 eV is the correction for the cell's size, mostly for the ions' polarisation beyond it. The motion and its forces are only those within the cell. By the forces that set off that motion, the phonons' mean energy is 59 meV, and so the Huang–Rhys factor is 26. That makes the band 0.70 eV wide at half its height in the cold, and 0.78 eV at 300 K. The two states' parabolas cross 2.3 eV up, which is the classical barrier to capture without light. Any error in HSE06's gap passes into these energies.", "At a charge of +5 and +4 at least one starting structure didn't settle, or rearranged the whole cell, and is left out. Where Ta has a partly filled d or f shell, its levels are less sure, since r²SCAN misplaces such a shell. The spin isn't settled, since with two unpaired electrons the charge of +1 lies only about 0.01 eV higher than with none. At a charge of +5 the correction for the cell's size is 9.5 eV. It takes the charge as a point, and hasn't been tested here at so high a charge, so what rests on that state is less sure than usual.", "These further numbers aren't settled. States at a charge of +5 and +4 aren't counted, since the whole cell rearranged. If they are counted, then by r²SCAN's own states, at +5, +4, +3, +2, +1, 0 and −1, (+5/+4) lies 3.36 eV above the valence-band top, and (+4/+3) lies 3.59 eV above the valence-band top."], "on_the_method": {"known_error": "This sort of defect wasn't checked systematically, but donors' levels deeper than 0.1 eV were 0.4 eV from measured ones on average, and anion vacancies' 0.6 eV; formation energies were 0.5 eV off for Schottky and Frenkel pairs, nearly all in halides, and a like calculation of neutral oxygen vacancies was 0.8 eV off."}}, "run_times": {"this_property": ["Our DFT code, r²SCAN single point (8 atoms, 98 k-points): 5 s on 4 vCPUs (AMD EPYC).", "Our DFT code, HSE06 single point with band energies (8 atoms, 4×4×4 k-mesh, bands at 1 k-point): 12 s on 16 vCPUs (AMD EPYC).", "Our DFT code, r²SCAN single point with band energies (8 atoms, 6×6×6 k-mesh, bands at 4 k-points): 6 s on 4 vCPUs (AMD EPYC).", "Our DFT code, r²SCAN DFPT Γ-point phonons, permittivity and Born charges with their ground state (8 atoms, 98 k-points, further k-points of its own for the field's response): 13 s on 16 vCPUs (AMD EPYC).", "pydefect, finite-size charge corrections, 30 runs: 2 to 4 s each on 4 vCPUs (AMD EPYC), summing to 76 s.", "Its runs, timed or not, include those on the perfect crystal, and any on an element, but not those behind its hull of competing phases."]}}